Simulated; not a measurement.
{"formula": "SrTiO3", "space_group": "Imma", "property": "point defect", "of": {"defect": "Sr vacancy"}, "method": {"name": "HSE06 supercell at one k-point, with the atoms held where r²SCAN left them after a search in PBEsol, and corrected for its size", "program": "VASP 6.6.1, with our DFT code for the band gap and the permittivities, and pydefect 0.10.1 for the correction"}, "notes": ["Charges from +2 to −2 were calculated, in a supercell of 60 atoms whose images lie 9.6 Å apart. There, at one mean-value k-point, away from Γ, VASP relaxed 43 defect structures with PBEsol, and then, with r²SCAN, the best at each charge that the defect held. A relaxation stops, often at its first step in the second functional, once it is predicted to gain under 4 meV more in the first or 8 meV in the second, and that gain is counted. One that runs out of steps may have up to 50 meV left. The size correction (after Kumagai and Oba) uses a static permittivity taken as over 200. In our DFT code's perturbation theory with r²SCAN a polar vibration is imaginary, at 91i cm⁻¹, so the crystal has no static permittivity of its own, and that vibration is taken as real and very soft.", "At a charge of 0 or above, the vacancy's holes can bond the anions around it in many ways. So further starting structures brought those anions together, or moved one towards the empty site. The most promising new structures, if any, were also relaxed in r²SCAN, and count where it finds them clearly lower. A still lower one isn't ruled out.", "Only the nearest neighbours are listed, so longer bonds may be left out.", "In such a compound of Ti, HSE06's gap may be too wide as well as too narrow, and the levels' depths err with it.", "The remaining notes are on the crystal's structure and ground state.", "The gap in r²SCAN is typically 20 to 30% too narrow, by our tests."], "caution": "Some of these results are doubtful; see the notes after them.", "structure": {"cell": {"a": 5.522, "b": 7.805, "c": 5.53}, "sites": [["Sr", "4e", 0, 0.25, 0.5003], ["Ti", "4a", 0, 0, 0], ["O", "4e", 0, 0.25, 0.0228], ["O", "8g", 0.25, 0.5115, 0.25]], "relaxed_in": "r²SCAN", "starting_structure": "a calculated one from the Open Quantum Materials Database"}, "values": {"host_band_gap_eV": 3.38, "stable_charges": null, "transition_levels": [{"charges": "+2/-2", "above_valence_band_eV": null, "below_conduction_band_eV": null}]}, "ground_state": {"method": "r²SCAN", "program": "our DFT code", "energy_above_hull_meV_per_atom": 0, "magnetic_order": "none"}, "notes_on_the_results": {"notes": ["By its imaginary polar vibration the perfect crystal would distort at 0 K, and these numbers are for the undistorted form.", "VASP then ran HSE06 on four of the defect's structures and on the perfect cell, with the atoms held. Those are the states that were stable in r²SCAN or might become so, and the hybrid hasn't tested any other charge. The valence-band top is the perfect cell's highest level, moved by r²SCAN's step from its k-point to the true top, and the gap of 3.4 eV is HSE06's by our DFT code.", "As the Fermi level rises through the gap, the defect's charge seems to go from +2 to −2. (+2/−2) isn't settled: at a charge of +1, its electron might trap itself in so polar a crystal, and no distortion that would trap it was calculated. Whatever that state's energy, the charges +2 and 0 cross 0.63 eV above the valence-band top and 2.75 eV below the conduction-band bottom. The charge of −2 may not be stable at all, since the state at a charge of +1 may lie lower.", "Counting from the valence-band top, the study from r²SCAN's energies, in the same gap, has (+2/−2) unsettled at 0.47 eV.", "At a charge of −2, its 12 nearest O (at first 2.64 to 2.89 Å away) move by up to 0.2 Å outwards and 0.1 Å inwards. At a charge of +2, one O atom nearby moves 2.0 Å towards the site, and then has 2 O at 1.48 Å.", "At a charge of +2, HSE06 leaves a force of 1.2 eV/Å, net of any in the perfect cell, on an atom, so that state might gain up to some tenths of an eV by relaxing.", "These further numbers aren't settled. By HSE06's own states, at +2, 0, −1 and −2, (+2/−2) lies 0.59 eV above the valence-band top.", "The remaining notes are on the crystal's structure and ground state.", "The crystal's relaxation began in space group Pnma with 20 atoms in the primitive cell, and ended within 0.03 Å of the higher symmetry of space group Imma."], "on_the_method": {"known_error": "This sort of defect wasn't checked systematically, but donors' levels deeper than 0.1 eV were 0.3 eV from measured ones on average, and anion vacancies' 0.5 eV."}}, "run_times": {"this_property": ["Our DFT code, r²SCAN single point, 2 runs (10 atoms): 5 s (4×4×4 k-mesh) and 11 s (300 k-points) on 4 vCPUs (Intel Xeon).", "Our DFT code, HSE06 single point with band energies (10 atoms, 4×4×4 k-mesh, bands at 4 k-points): 26 s on 16 vCPUs (Intel Xeon).", "Our DFT code, r²SCAN single point with band energies (10 atoms, 6×6×6 k-mesh, bands at 4 k-points): 8 s on 4 vCPUs (Intel Xeon).", "Our DFT code, r²SCAN DFPT Γ-point phonons, permittivity and Born charges with their ground state (10 atoms, 5×5×5 k-mesh, further k-points of its own for the field's response): 18 s on 16 vCPUs (AMD EPYC).", "pydefect, finite-size charge corrections, 40 runs: 2 to 5 s each on 4 vCPUs, summing to 92 s.", "Its runs, timed or not, include those on the perfect crystal, and the semilocal search for the defect's structures."]}}